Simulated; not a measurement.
{"formula": "Y2BiPuO8", "space_group": "Cmmm", "property": "orbital make-up of the electronic states", "method": {"name": "r²SCAN+U (U = 1 eV on Pu), with Löwdin's projections of the states", "program": "dft", "known_error": "We haven't tested it with a U on an f shell, and without a U another choice of orbitals often changes a share by 10 to 60% of itself, and typically moves a centre by 0.1 eV, or by 0.3 for an early metal's d and 0.7 for a metal's p."}, "notes": ["The DFT code projects the states on free atoms' orbitals, made orthogonal by Löwdin's method, and our own script averages over energy, so counts and shares are approximate.", "A shell's centre is the mean energy of the middle 80% of its filled states, over all its element's atoms, and its marks are the means around their 10% and 90% points. Its count includes its share of the bonds, so a formally empty shell has one too.", "What a shell has below the lowest energy that is counted, as in the 2s bands of N, O and F, is left out, so its count can be short.", "Energies are from the valence-band top, and states are counted down to −12 eV, or −17 for Bi 6s. A shell may have gaps between its marks, so its centre is a mean and needn't be a level. Weight in a distant band can pull a mark far out, and the centre too.", "The U lowers the filled states of the shell that it acts on and raises the empty ones, so these figures depend on its size.", "In reality the 5f states of Pu are much changed by spin–orbit coupling and by correlation, which are left out, so their figures are only a rough guide.", "The shares of the highest filled and the lowest empty state are means over any states that are degenerate with them. Those within 0.3 eV can differ, since a flatter band nearby can outweigh that state.", "The rest of the states lies in shells that aren't named, such as most elements' outer s, or in no orbital, as between the atoms. Most metals' empty p shells aren't projected on, so their neighbours' counts and shares take in part of that weight.", "The d shells of Y and Pu are wide enough to take in part of the neighbours' states, so their weight in the filled states can be too high.", "These states are calculated without spin–orbit coupling, which would split Bi 6p.", "The remaining notes are on the crystal's structure and ground state.", "r²SCAN+U can choose the wrong magnetic order, or give one to a crystal that really has none."], "caution": "The crystal's structure or ground state is in some doubt; see the notes after the results.", "values": {"filled_shells": {"Y 4d": {"electrons_per_atom": 1.1, "centre_eV": -2.62, "lower_mark_eV": -4.3, "upper_mark_eV": -1.2}, "Bi 6s": {"electrons_per_atom": 1.0, "centre_eV": -8.61, "lower_mark_eV": -10.7, "upper_mark_eV": -7.8}, "Bi 6p": {"electrons_per_atom": 1.1, "centre_eV": -4.02, "lower_mark_eV": -4.4, "upper_mark_eV": -2.7}, "Pu 6d": {"electrons_per_atom": 1.4, "centre_eV": -3.2, "lower_mark_eV": -4.3, "upper_mark_eV": -1.8}, "Pu 5f": {"electrons_per_atom": 4.7, "centre_eV": -1.49, "lower_mark_eV": -2.9, "upper_mark_eV": -0.3}, "O 2p": {"electrons_per_atom": 4.8, "centre_eV": -2.05, "lower_mark_eV": -4.0, "upper_mark_eV": -0.7}}, "shares_within_0.3_eV_of_the_valence_band_top_percent": {"O 2p": 62, "Pu 5f": 34, "Y 4d": 1, "the rest": 2}, "shares_within_0.3_eV_of_the_conduction_band_bottom_percent": {"Pu 5f": 65, "O 2p": 20, "Bi 6s": 6, "Y 4d": 3, "Pu 6d": 1, "the rest": 5}, "shares_of_the_highest_filled_state_percent": {"O 2p": 61, "Pu 5f": 36, "Y 4d": 1, "the rest": 2}, "shares_of_the_lowest_empty_state_percent": {"Pu 5f": 49, "O 2p": 20, "Bi 6s": 14, "Y 4d": 5, "Pu 6d": 4, "the rest": 7}}, "structure": {"cell": {"a": 6.928, "b": 7.202, "c": 6.99}, "sites": [["Y", "4k", 0, 0, 0.2437], ["Bi", "2b", 0.5, 0, 0], ["Pu", "2c", 0.5, 0, 0.5], ["O", "4g", 0.2032, 0, 0], ["O", "4h", 0.2081, 0, 0.5], ["O", "8n", 0, 0.3147, 0.2424]], "relaxed_in": "r²SCAN+U (U = 1 eV on Pu)", "starting_structure": "a calculated one from the Alexandria database"}, "ground_state": {"method": "r²SCAN+U", "program": "dft", "energy_above_hull_meV_per_atom": 100, "magnetic_order": "antiferromagnetic"}, "notes_on_the_results": {"notes": ["The remaining notes are on the crystal's structure and ground state.", "The ground state's moments on plutonium are the spins alone, without the orbital moments that spin–orbit coupling brings. The real moments on plutonium, and their order, may be quite different, or they may vanish.", "An order of the f orbitals strains the crystal by up to 0.5% and shifts atoms by up to 0.03 Å, which is averaged out in the structure that is given.", "The electrons with a U may settle in several states, and this is the lowest that a search found in this cell."]}, "run_times": {"this_property": ["r²SCAN+U single point with density of states (24 atoms, 45 k-points, 539-point k-mesh for the density of states, spin-polarised): 85 s on 16 vCPUs (Intel Xeon)."]}}